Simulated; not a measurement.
{"formula": "Ba2YAuO6", "space_group": "Fm-3m", "property": "phonon spectrum", "method": {"name": "harmonic phonons by finite displacements in r²SCAN", "program": "The DFT code for the forces and phonopy 4.13 for the interpolation, with our own scripts for the force constants and sums", "known_error": "In our tests of r²SCAN on insulators without moments, the highest optical frequency at Γ, without any longitudinal shift, was typically 1.3% from the measured one (91 crystals) and the entropy at 298 K 1.2% (62), with nine in ten within about 6 and 4%, but one soft polar mode was 30% too low."}, "notes": ["The force constants are from frozen waves at 6 distinct wavevectors, on a superlattice that is at least 16 Å across.", "The LO–TO splitting is from Born charges and ε∞ found by perturbation theory with r²SCAN.", "The sums over the modes are given whether or not the crystal survives to each temperature, and leave out anharmonicity and thermal expansion.", "An instability between the calculated wavevectors could be missed, as could a weak one to a uniform strain.", "The Debye temperature is that of a Debye spectrum with the same mean frequency, and can lie far from the usual one, which rests on the sound waves.", "The dispersion's lines are in the reciprocal axes of the conventional cell, and run from Γ up to the wave that doubles the primitive cell. A point with * is interpolated, which is least sure for the lowest branches, and can make a real mode imaginary. At ζ = 0 the longitudinal modes have their shift for that direction.", "The values leave out spin–orbit coupling.", "The remaining notes are on the crystal's structure and ground state.", "In our tests on compounds of Rh, Ir, Pd, Pt or Au with oxygen or a halogen, the gap in r²SCAN was typically 30 to 50% narrower than HSE06's, which may itself be too wide."], "values": {"has_imaginary_modes": false, "highest_frequency_cm-1": 751, "optical_frequencies_at_gamma_cm-1": [61, 61, 61, 103, 103, 103, 108, 108, 108, 225, 225, 225, 272, 272, 272, 315, 315, 315, 326, 326, 326, 603, 603, 603, 659, 659, 728], "frequencies_at_zone_boundary_cm-1": {"X": [79, 82, 82, 85, 85, 98, 114, 114, 142, 148, 199, 199, 206, 220, 220, 268, 268, 288, 288, 293, 332, 332, 364, 381, 602, 602, 604, 660, 694, 721], "L": [82, 82, 91, 91, 91, 102, 130, 130, 133, 148, 148, 170, 211, 213, 213, 253, 293, 293, 296, 296, 326, 326, 362, 380, 620, 620, 661, 661, 706, 751]}, "dispersion_cm-1": {"(ζ, 0, 0)": {"ζ = 0": [0, 0, 0, 61, 61, 61, 103, 103, 103, 108, 108, 134, 225, 225, 262, 272, 272, 272, 315, 315, 315, 326, 326, 356, 603, 603, 659, 659, 717, 728], "ζ = 1/2": [54, 54, 82, 92, 98, 98, 105, 108, 108, 137, 137, 163, 216, 227, 227, 270, 270, 283, 300, 300, 332, 332, 341, 375, 602, 602, 649, 660, 704, 733], "ζ = 1": [79, 82, 82, 85, 85, 98, 114, 114, 142, 148, 199, 199, 206, 220, 220, 268, 268, 288, 288, 293, 332, 332, 364, 381, 602, 602, 604, 660, 694, 721]}, "(ζ, ζ, 0)": {"ζ = 0": [0, 0, 0, 61, 61, 61, 103, 103, 103, 108, 108, 134, 225, 225, 262, 272, 272, 272, 315, 315, 315, 326, 326, 356, 603, 603, 659, 659, 717, 728], "ζ = 1/2": [69, 79, 87, 94, 99, 110, 114, 130, 137, 145, 147, 157, 209, 214, 225, 270, 271, 298, 302, 308, 313, 321, 363, 378, 602, 620, 654, 661, 704, 740], "ζ = 1": [79, 82, 82, 85, 85, 98, 114, 114, 142, 148, 199, 199, 206, 220, 220, 268, 268, 288, 288, 293, 332, 332, 364, 381, 602, 602, 604, 660, 694, 721]}, "(ζ, ζ, ζ)": {"ζ = 0": [0, 0, 0, 61, 61, 61, 103, 103, 103, 108, 108, 134, 225, 225, 262, 272, 272, 272, 315, 315, 315, 326, 326, 356, 603, 603, 659, 659, 717, 728], "ζ = 1/4*": [56, 56, 86, 96, 99, 99, 100, 112, 112, 119, 119, 136, 219, 219, 243, 264, 281, 281, 307, 307, 327, 327, 337, 372, 611, 611, 659, 659, 702, 743], "ζ = 1/2": [82, 82, 91, 91, 91, 102, 130, 130, 133, 148, 148, 170, 211, 213, 213, 253, 293, 293, 296, 296, 326, 326, 362, 380, 620, 620, 661, 661, 706, 751]}}, "density_of_states": {"bin_width_cm-1": 40, "percent_of_modes": [0, 5, 19, 12, 3, 10, 6, 13, 6, 5, 0, 0, 0, 0, 0, 8, 6, 3, 3]}, "mean_frequency_cm-1": 293, "mean_frequency_by_element_cm-1": {"Ba": 98, "Y": 208, "Au": 211, "O": 386}, "debye_temperature_of_the_mean_frequency_K": 562, "widest_gap_cm-1": 221, "branch_groups": [{"branches": 24, "range_cm-1": [0, 381], "kinetic_energy_percent": {"O": 51, "Ba": 25, "Y": 12, "Au": 12}}, {"branches": 4, "range_cm-1": [602, 663], "kinetic_energy_percent": {"O": 95}}, {"branches": 2, "range_cm-1": [694, 751], "kinetic_energy_percent": {"O": 97}}], "zero_point_energy_meV_per_atom": 54.5, "vibrational_free_energy_meV_per_atom": {"50 K": 54, "100 K": 52, "200 K": 38, "298 K": 17, "600 K": -89, "1000 K": -285}, "vibrational_entropy_J_per_K_mol_atoms": {"50 K": 2.2, "100 K": 7.6, "200 K": 17.5, "298 K": 25.1, "600 K": 40.7, "1000 K": 53.0}, "isochoric_heat_capacity_J_per_K_mol_atoms": {"50 K": 4.9, "100 K": 11.0, "200 K": 17.4, "298 K": 20.5, "600 K": 23.6, "1000 K": 24.4}, "isochoric_specific_heat_at_298_K_J_per_g_K": 0.312, "mean_on_site_force_constant_N_per_m": {"Ba": 88, "Y": 260, "Au": 762, "O": 179}, "rms_displacement_along_one_axis_at_298_K_Å": {"Ba": 0.083, "Y": 0.06, "Au": 0.048, "O": 0.097}, "rms_displacement_along_one_axis_at_0_K_Å": {"Ba": 0.037, "Y": 0.033, "Au": 0.024, "O": 0.062}}, "structure": {"cell": {"a": 8.388}, "sites": [["Ba", "8c", 0.25, 0.25, 0.25], ["Y", "4a", 0, 0, 0], ["Au", "4b", 0.5, 0.5, 0.5], ["O", "24e", 0.2622, 0, 0]], "relaxed_in": "r²SCAN", "starting_structure": "a calculated one from the Open Quantum Materials Database"}, "ground_state": {"method": "r²SCAN", "program": "dft", "energy_above_hull_meV_per_atom": 0, "magnetic_order": "none"}, "notes_on_the_results": {"notes": ["The optical frequencies at Γ are without the shift of the longitudinal modes, which takes none above the highest.", "The zone's boundary is listed only where a wave doubles the cell. The softest mode there has 100% of its kinetic energy on Ba, and moves the atoms mostly along the wavevector. Ba moves furthest."]}, "run_times": {"this_property": ["r²SCAN single point (10 atoms, 256 k-points): 11 s on 4 vCPUs (AMD EPYC).", "r²SCAN single point, 24 runs: from 13 s (10 atoms, 256 k-points) to 55 s (40 atoms, 64 k-points) on 16 vCPUs, summing to 14 min.", "r²SCAN DFPT permittivity and Born charges with their ground state (10 atoms, 5×5×5 k-mesh, 7×7×7 k-mesh for the density and further k-points of its own for the field's response): 35 s on 4 vCPUs (AMD EPYC).", "phonopy, phonon spectrum and thermal properties from given force constants (10 atoms): 3 s on 4 vCPUs (AMD EPYC).", "phonopy, phonon density of states from given force constants (10 atoms): 3 s on 4 vCPUs (AMD EPYC).", "phonopy, phonon dispersion from given force constants (10 atoms): 2 s on 4 vCPUs (AMD EPYC).", "Together these used 3.8 vCPU-hours."]}}